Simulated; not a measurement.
{"reaction": "[MoO₂(OH)₂(H₂O)] + C₂H₅NO₂ ⇌ [MoO₂(C₂H₄NO₂)(OH)(H₂O)] + H₂O", "what": "Exchange of hydroxide, oxide or water for C₂H₅NO₂, to give Mo(VI) with 1 × glycinate, at a net charge of 0", "ligand": {"name": "glycinate", "as_a_neutral_molecule": "C₂H₅NO₂", "SMILES_without_its_movable_protons,_and_with_its_donors_numbered": "[NH2:1]CC([O-:2])=[O:3]"}, "about": "An equilibrium in water at 25 °C and infinite dilution, of the sort that decides what wet etches, cleans and polishes dissolve and keep in solution. A complex here has one central atom, and is given in its lowest form found, with whatever number of bound waters that has. Ions and ligands are crossed to fill series, so many of these species would really precipitate, polymerise or react further, or form too slowly to be seen, and none of that is considered.", "series": ["Exchange of hydroxide, oxide or water for C₂H₅NO₂, to give M(VI) with 1 × glycinate, at a net charge of 0", "Exchange of hydroxide, oxide or water for L, with a charge of 0, to give Mo(VI) with 1 × L, at a net charge of 0", "Exchange of hydroxide, oxide or water for C₂H₅NO₂, to give Mo(VI) with n × glycinate, at a net charge of 0", "Exchange of hydroxide, oxide or water for C₂H₅NO₂, to give Mo(VI) with 1 × glycinate, at a net charge of q"], "method": {"solvent": "There are two models of the water, both inside a continuum. The fuller one gives each solute 12 explicit outer waters, beyond any that are bound to its centre. The other has no outer waters. The continuum has no hydrogen bonds, and hydrates small or highly charged ions too weakly, so without outer waters a reaction that neutralises charge is often too favourable by many powers of ten.", "structures": "The learned potential OrbMol-v2, with a cheap continuum and corrections from DFT, searched the number of bound waters, the donors, the protons' places, the shape and the conformation. The lowest forms were then relaxed in B3LYP-D4 by PySCF, in C-PCM water with SMD's radii, with def2-SVP on H to F, def2-TZVP on heavier atoms (less the main groups' f functions), and diffuse functions on N, chalcogens and halogens. They were ranked by their free energy in ωB97M-V, the main method, less 8 kJ/mol for each bound water, which is our estimate of its gain from outer waters. The lowest was given outer waters, as were any close second and any likely form with one or two more bound waters, which may last only among outer ones. The lowest of those was then taken, by that method and the potential's vibrations, or by DFT's own where those were in doubt. It's used in every method. The model with no outer waters uses the form from which that cluster was begun, which needn't be its own lowest. Except under its clusters, a species is described below as it is with no outer waters.", "outer_waters": "The learned potential searched about 250 arrangements of the outer waters on that form, and B3LYP-D4 relaxed the whole of the likeliest cluster in which the solute keeps its protons and ligands. Its vibrations are from one-sided differences of DFT's forces, less the potential's estimate of their anharmonic error. A solute X has the chemical potential of X(H₂O)₁₂, less that of (H₂O)₁₂ at a twelfth of the liquid's concentration. One minimum so stands for the liquid's many arrangements. Bound waters may come off as it relaxes, which leaves more than 12 outer ones, and those further ones are subtracted at water's own chemical potential. The solute's conformation isn't searched again among the waters, so it may keep an inner hydrogen bond that they would really open. A free ligand, or an ion with only water's ligands, usually has the mean of two or three independent searches. Any CCSD(T) value with outer waters is ωB97M-V's, plus what CCSD(T) changes in the reaction without them, in which each proton is for this counted as H₃O⁺ less H₂O. There is none if a species has another form among the waters.", "free_energies": "All methods share the terms for nuclear motion: a rigid rotor with B3LYP-D4's unscaled harmonic vibrations, from differences of its forces, with Grimme's free-rotor entropy for modes under about 100 cm⁻¹. Small imaginary wavenumbers, which waters' nearly free turns often give, count as real. The terms include the spin's multiplicity and the symmetry number, which for a complex and its clusters is that of its donors on the nearest ideal polyhedron, halved if it's chiral and its ligand isn't. A linear complex has the whole molecule's, if that is larger. Other forms, conformers and orbital degeneracy aren't counted. Solutes are at 1 mol/L, and water is the pure liquid.", "stand_ins": "So it searched again, with a closed-shell element standing in for the centre, for the outer waters of [MoO₂(OH)₂(H₂O)], and for the outer waters of [MoO₂(C₂H₄NO₂)(OH)(H₂O)]. DFT relaxed both results with the real element, and the second was taken if it was clearly lower or a new form.", "energies": "Final energies are single points by PySCF, in the def2-TZVPD basis with density fitting, in SMD's continuum of water at 25 °C, with SMD18's radii for Br and I and at least 2 Å for each metal. Elements past Kr have def2's scalar-relativistic core potentials, and there is no other relativity, no spin–orbit coupling and no counterpoise correction. The second continuum is C-PCM, with 1.2 times the van der Waals radii (1.32 Å for H, and at least 2.4 Å for metals) and no surface tensions. The values in a vacuum are on the same structures. There most ions with two or more negative charges don't bind their last electrons, which only the basis holds in. CCSD(T) is a composite estimate of its basis limit in a vacuum, with ωB97M-V's solvation energy added: Hartree–Fock in quadruple zeta, MP2's correlation extrapolated from triple and quadruple zeta (both by PySCF), and Psi4's DLPNO-CCSD(T) less its local MP2 in triple zeta, with its normal cut-offs, but for a tight one on pairs and looser ones on triples. The bases are jun-cc-pV(n+d)Z for H, B to F and Al to Cl, cc-pwCVnZ for the d block, and aug-cc-pwCVnZ less its highest diffuse shell for the heavier p block, with core potentials from Cu on. The d block's outer cores and the heavier p block's d shells are correlated, and other cores are frozen. On 14 small reactions of ours, the local approximation was 0.014 eV (0.6% of their mean size) from canonical CCSD(T) on average, and at most 0.04 eV (3%), and bound every complex a little too weakly. The local approximation can err more for a metal's oxo ions than for other species. On seven such reactions it was within 0.04 eV of canonical CCSD(T) for four, and off by 1.0, 2.2 and 2.3 powers of ten for the rest, the last being for HMnO₄'s pKa with no outer waters, which it puts at −2.0 against the canonical −4.3 (about 50% off).", "water": "With outer waters, a water molecule's chemical potential is the step from (H₂O)₁₂ to (H₂O)₁₃, by the means of about 16 searches of each. Without them, it's that of one molecule in the continuum, at 55.34 mol/L.", "properties": "Charges, spins and Wiberg's bond orders are of ωB97M-V's orbitals in SMD, in intrinsic atomic orbitals that are built on the free atoms' Hartree–Fock orbitals. The frontier levels are that calculation's too, where the lowest empty one is often a diffuse state, and the dipole is about the centre of mass.", "tests": "Of 464 species that were searched again with twice the starts, 13 came out over 14 kJ/mol lower with outer waters, which is 2.5 powers of ten in a constant, and 13 as much higher. The largest fall was 25 kJ/mol. Of 925 searches of outer waters on ions that had several, 1 ended over 25 kJ/mol above their middle one, or the lower of two. Such a stray is left out, but wouldn't be noticed in a complex with a ligand, which nearly always has only one. In 189 reactions with no outer waters, ωB97M-V/def2-QZVPPD was 2.9 kJ/mol from the main method on average (4.2% of their free energies' mean size). In 189 reactions with no outer waters, ωB97M-V by Psi4 was 0.9 kJ/mol from the main method on average (1.3% of their free energies' mean size).", "runs": "The runs below include those on rival forms, whose warnings needn't apply to the forms that are used."}, "results": [{"model": "with 12 outer waters", "equation": "[MoO₂(OH)₂(H₂O)] + C₂H₅NO₂ ⇌ [MoO₂(C₂H₄NO₂)(OH)(H₂O)] + H₂O", "known_error": "We found too few measured constants of this sort to check it. As a rough guide, this is the check of our binding constants. Against 553 binding constants that were measured, or follow from measured constants, ωB97M-V's values with 12 outer waters were 2.5 powers of ten off on average (50% of their mean size), with a mean error of +1.8.", "scatter": "Independent searches of one solute's outer waters scatter by about 6 kJ/mol, which here is a standard deviation of about 1.4 in the value.", "log₁₀ K of exchange": {"ωB97M-V": 2.2, "PBE0-D3(BJ)": -0.3, "r²SCAN-D4": -0.4}}, {"model": "with no outer waters", "equation": "[MoO₂(OH)₂(H₂O)] + C₂H₅NO₂ ⇌ [MoO₂(C₂H₄NO₂)(OH)(H₂O)] + H₂O", "known_error": "We found too few measured constants of this sort to check it. As a rough guide, this is the check of our binding constants. Against 553 binding constants that were measured, or follow from measured constants, ωB97M-V's values with no outer waters were 9.3 powers of ten off on average (185% of their mean size), with a mean error of +9.3.", "log₁₀ K of exchange": {"ωB97M-V": 3.3, "PBE0-D3(BJ)": 2.9, "r²SCAN-D4": 2.4, "LC-ωPBE-D3(BJ)": 3.9}, "in_another_continuum": {"ωB97M-V in C-PCM": 6.7}}], "free_energy's_parts_kJ_per_mol": {"ωB97M-V energy in a vacuum": -153.9, "ωB97M-V SMD solvation": 116.4, "B3LYP-D4 nuclear motion, with spin and symmetry": 18.3, "total with no outer waters": -19.1, "ωB97M-V change to the model with outer waters": 6.6, "total with 12 outer waters": -12.5}, "species": [{"species": "[MoO₂(OH)₂(H₂O)]", "spin": "singlet", "coordination_number": 5, "shape": "distorted trigonal bipyramidal", "opposite_each_other": ["H₂O and O"], "bonds_to_the_centre": [{"donor": "O", "B3LYP-D4_lengths_Å": [1.7, 1.703], "ωB97M-V_bond_orders": [1.75, 1.68]}, {"donor": "OH", "B3LYP-D4_lengths_Å": [1.896, 1.897], "ωB97M-V_bond_orders": [0.8, 0.8]}, {"donor": "H₂O", "B3LYP-D4_lengths_Å": [2.483], "ωB97M-V_bond_orders": [0.14]}], "ωB97M-V_charges_e": {"Mo": 1.93, "O, on average": -0.63, "OH, on average": -0.39, "H₂O": 0.1}, "most_positive_proton": {"on": "O", "ωB97M-V_charge_e": 0.43, "B3LYP-D4_bond_length_Å": 0.971}, "ωB97M-V_levels_eV": {"highest filled": -11.196, "lowest empty": 0.038}, "ωB97M-V_dipole_D": 10.47, "ωB97M-V_SMD_solvation_energy_kJ_per_mol": -120.3, "CCSD_T1_diagnostic": 0.0241, "B3LYP-D4_zero_point_energy_kJ_per_mol": 149.5, "symmetry_number": 1, "searched": {"relaxations by the learned potential": 264, "constitutions ranked by DFT": 19, "forms that DFT began to relax": 7}, "other_forms": [{"form": "[MoO₂(OH)₂]", "spin": "singlet", "shape": "tetrahedral", "donors": {"O": 2, "OH": 2}, "free_energy_above_it_with_no_outer_waters_kJ_per_mol": {"ωB97M-V": -6.1, "PBE0-D3(BJ)": -9.2, "r²SCAN-D4": -2.3, "LC-ωPBE-D3(BJ)": -9.4}}, {"form": "[MoO₂(OH)₂(H₂O)₂]", "spin": "singlet", "shape": "octahedral", "donors": {"O": 2, "OH": 2, "H₂O": 2}, "free_energy_above_it_with_no_outer_waters_kJ_per_mol": {"ωB97M-V": 10.7, "PBE0-D3(BJ)": 14.3, "r²SCAN-D4": 7.0, "LC-ωPBE-D3(BJ)": 12.9}}], "forms_compared_with_outer_waters": {"about": "Each is from its own search, and as DFT left it. Their free energies are by ωB97M-V and the learned potential's vibrations, and are unsure by about 10 kJ/mol. ", "forms": [{"form": "[MoO₂(OH)₂(H₂O)]", "spin": "singlet", "shape": "trigonal bipyramidal", "donors": {"O": 2, "OH": 2, "H₂O": 1}, "free_energy_kJ_per_mol": 0}, {"form": "[MoO₂(OH)₂(H₂O)₂]", "spin": "singlet", "shape": "octahedral", "donors": {"O": 2, "OH": 2, "H₂O": 2}, "free_energy_kJ_per_mol": 9}]}, "its_clusters_with_outer_waters": [{"hydrogen_bonds_given_to_the_outer_waters": 4, "hydrogen_bonds_taken_from_them": 5, "ωB97M-V_charge_on_them_e": 0.09, "B3LYP-D4_bonds_to_the_centre_Å": {"O": [1.704, 1.709], "OH": [1.871, 1.904], "H₂O": [2.471]}, "ωB97M-V_chemical_potential_less_that_with_no_outer_waters_kJ_per_mol": 11.8}, {"hydrogen_bonds_given_to_the_outer_waters": 4, "hydrogen_bonds_taken_from_them": 5, "ωB97M-V_charge_on_them_e": 0.13, "B3LYP-D4_bonds_to_the_centre_Å": {"O": [1.706, 1.715], "OH": [1.875, 1.879], "H₂O": [2.465]}, "ωB97M-V_chemical_potential_less_that_with_no_outer_waters_kJ_per_mol": 10.9}]}, {"species": "C₂H₅NO₂", "spin": "singlet", "the_ligands'_movable_protons_are_on": {"amine N": 1}, "most_positive_proton": {"on": "N", "ωB97M-V_charge_e": 0.39, "B3LYP-D4_bond_length_Å": 1.029}, "ωB97M-V_most_negative_donor's_charge_e": -0.76, "ωB97M-V_levels_eV": {"highest filled": -9.966, "lowest empty": 1.012}, "ωB97M-V_dipole_D": 15.44, "ωB97M-V_SMD_solvation_energy_kJ_per_mol": -195.6, "CCSD_T1_diagnostic": 0.016, "B3LYP-D4_zero_point_energy_kJ_per_mol": 213.5, "symmetry_number": 1, "searched": {"relaxations by the learned potential": 264, "constitutions ranked by DFT": 4, "forms that DFT began to relax": 11}, "its_clusters_with_outer_waters": [{"hydrogen_bonds_given_to_the_outer_waters": 3, "hydrogen_bonds_taken_from_them": 3, "ωB97M-V_charge_on_them_e": -0.06, "ωB97M-V_chemical_potential_less_that_with_no_outer_waters_kJ_per_mol": -8.4}, {"hydrogen_bonds_given_to_the_outer_waters": 2, "hydrogen_bonds_taken_from_them": 3, "ωB97M-V_charge_on_them_e": -0.11, "ωB97M-V_chemical_potential_less_that_with_no_outer_waters_kJ_per_mol": -5.4}, {"hydrogen_bonds_given_to_the_outer_waters": 3, "hydrogen_bonds_taken_from_them": 5, "ωB97M-V_charge_on_them_e": -0.12, "ωB97M-V_chemical_potential_less_that_with_no_outer_waters_kJ_per_mol": -6.4}]}, {"species": "[MoO₂(C₂H₄NO₂)(OH)(H₂O)]", "spin": "singlet", "coordination_number": 6, "shape": "distorted octahedral", "opposite_each_other": ["H₂O and O", "O and amine N of C₂H₄NO₂"], "bonds_to_the_centre": [{"donor": "carboxyl O of C₂H₄NO₂", "B3LYP-D4_lengths_Å": [2.042], "ωB97M-V_bond_orders": [0.48]}, {"donor": "amine N of C₂H₄NO₂", "B3LYP-D4_lengths_Å": [2.339], "ωB97M-V_bond_orders": [0.27]}, {"donor": "O", "B3LYP-D4_lengths_Å": [1.697, 1.711], "ωB97M-V_bond_orders": [1.77, 1.7]}, {"donor": "OH", "B3LYP-D4_lengths_Å": [1.901], "ωB97M-V_bond_orders": [0.8]}, {"donor": "H₂O", "B3LYP-D4_lengths_Å": [2.417], "ωB97M-V_bond_orders": [0.16]}], "ωB97M-V_charges_e": {"Mo": 1.86, "C₂H₄NO₂": -0.4, "O, on average": -0.6, "OH": -0.38, "H₂O": 0.11}, "most_positive_proton": {"on": "O", "ωB97M-V_charge_e": 0.43, "B3LYP-D4_bond_length_Å": 0.971}, "ωB97M-V_levels_eV": {"highest filled": -10.466, "lowest empty": -0.062}, "ωB97M-V_dipole_D": 14.7, "ωB97M-V_SMD_solvation_energy_kJ_per_mol": -168.7, "CCSD_T1_diagnostic": 0.0222, "B3LYP-D4_zero_point_energy_kJ_per_mol": 301.8, "symmetry_number": 0.5, "searched": {"relaxations by the learned potential": 704, "constitutions ranked by DFT": 87, "forms that DFT began to relax": 22}, "other_forms": [{"form": "[MoO₃(C₂H₅NO₂)]", "spin": "singlet", "shape": "tetrahedral", "donors": {"carboxyl O of C₂H₅NO₂": 1, "O": 3}, "the_ligands'_movable_protons_are_on": {"amine N": 1}, "free_energy_above_it_with_no_outer_waters_kJ_per_mol": {"ωB97M-V": 3.4, "PBE0-D3(BJ)": -3.0, "r²SCAN-D4": 1.4, "LC-ωPBE-D3(BJ)": 3.5}}, {"form": "[MoO₂(C₂H₄NO₂)(OH)]", "spin": "singlet", "shape": "trigonal bipyramidal", "donors": {"amine N of C₂H₄NO₂": 1, "carboxyl O of C₂H₄NO₂": 1, "O": 2, "OH": 1}, "free_energy_above_it_with_no_outer_waters_kJ_per_mol": {"ωB97M-V": 4.9, "PBE0-D3(BJ)": -1.9, "r²SCAN-D4": 4.0, "LC-ωPBE-D3(BJ)": 1.7}}], "B3LYP-D4_harmonic_wavenumbers_cm⁻¹": "61 76 106 133 153 176 204 211 234 253 261 281 294 310 365 433 480 530 586 598 611 646 719 746 917 927 947 980 1083 1099 1169 1307 1323 1362 1417 1571 1587 1703 3079 3141 3489 3556 3752 3760 3830", "B3LYP-D4_atoms_Å": "Mo 0.000 0.000 0.000; N -1.630 1.401 -0.924; C -2.966 1.093 -0.400; C -2.855 0.329 0.909; O -3.819 0.141 1.640; O -1.661 -0.138 1.179; H -1.377 2.370 -0.719; H -1.608 1.308 -1.943; H -3.502 0.439 -1.105; H -3.577 1.994 -0.245; O -0.384 -1.248 -1.084; O 1.197 1.076 -1.011; O 1.023 -0.674 1.195; O 0.137 1.984 1.374; H 1.021 1.246 -1.952; H -0.621 2.154 1.956; H 0.301 2.819 0.906", "its_clusters_with_outer_waters": [{"hydrogen_bonds_given_to_the_outer_waters": 3, "hydrogen_bonds_taken_from_them": 6, "ωB97M-V_charge_on_them_e": 0.0, "B3LYP-D4_bonds_to_the_centre_Å": {"carboxyl O of C₂H₄NO₂": [2.082], "amine N of C₂H₄NO₂": [2.337], "O": [1.707, 1.718], "OH": [1.872], "H₂O": [2.309]}, "ωB97M-V_chemical_potential_less_that_with_no_outer_waters_kJ_per_mol": 2.2}], "the_first_cluster's_B3LYP-D4_atoms_Å": "Mo 0.000 0.000 0.000; N -2.148 0.881 0.266; C -3.172 -0.167 0.246; C -2.548 -1.522 0.495; O -3.259 -2.527 0.667; O -1.262 -1.578 0.501; H -2.181 1.405 1.142; H -2.310 1.555 -0.484; H -3.642 -0.211 -0.744; H -3.969 0.004 0.983; O -0.301 -0.195 -1.669; O 0.519 1.795 0.105; O 1.448 -0.861 0.337; O -0.204 0.133 2.296; H 0.027 2.525 -0.406; H -1.090 0.120 2.753; H 0.302 0.893 2.659; O -2.545 0.123 3.584; H -3.102 -0.691 3.511; H -3.113 0.841 3.266; O -0.695 3.683 -1.202; H -1.525 3.415 -1.675; H -0.962 4.392 -0.597; O 1.470 2.283 2.650; H 1.308 3.131 3.090; H 1.203 2.399 1.712; O 3.299 0.115 2.323; H 2.725 -0.319 1.663; H 2.798 0.922 2.555; O -2.514 0.246 -3.418; H -1.779 -0.037 -2.840; H -2.608 1.205 -3.218; O -5.550 -2.473 -0.979; H -6.333 -2.282 -0.441; H -4.809 -2.512 -0.337; O -5.168 -0.326 -2.752; H -4.211 -0.280 -2.983; H -5.266 -1.094 -2.143; O -4.073 -2.165 3.393; H -5.018 -1.976 3.504; H -3.974 -2.410 2.453; O -5.232 2.094 -1.472; H -5.158 1.949 -0.517; H -5.272 1.184 -1.870; O -2.900 2.890 -2.599; H -3.116 3.531 -3.294; H -3.761 2.688 -2.143; O -1.823 -4.662 1.695; H -2.465 -5.277 2.081; H -2.367 -3.955 1.276; O -0.539 -3.123 3.635; H -0.292 -3.714 4.362; H -0.986 -3.710 2.981"}], "run_times": ["a search by a learned potential (OrbMol-v2, with a cheap continuum), with single points by B3LYP-D4 in C-PCM water in PySCF, 6 runs (3 to 23 atoms): 18 to 581 s each on 8 vCPUs (AMD EPYC, Intel Xeon).", "relaxation of the likeliest forms by B3LYP-D4 in C-PCM water, in PySCF, 5 runs (13 to 20 atoms): 57 to 510 s each on 8 vCPUs (AMD EPYC, Intel Xeon).", "a search by a learned potential (OrbMol-v2, with a cheap continuum), with single points and forces by B3LYP-D4 in C-PCM water in PySCF, 3 runs (16 to 23 atoms): 176 to 879 s each on 8 vCPUs (AMD EPYC, Intel Xeon).", "relaxation of the likeliest forms by B3LYP-D4 in C-PCM water, in PySCF, 3 runs (3 to 10 atoms): 17 to 198 s each on 4 vCPUs (AMD EPYC).", "vibrations by B3LYP-D4 in C-PCM water, in PySCF, 4 runs (3 to 10 atoms): 5 to 217 s each on 4 vCPUs (AMD EPYC).", "def2-TZVPD single points in PySCF, in four functionals in SMD water, and in ωB97M-V also in C-PCM and a vacuum, 15 runs (3 to 20 atoms): 11 to 770 s each on 4 vCPUs (AMD EPYC, Intel Xeon).", "vibrations by B3LYP-D4 in C-PCM water, in PySCF, 4 runs (13 to 17 atoms): 215 to 290 s each on 16 vCPUs (AMD EPYC, Intel Xeon).", "a search for forms with more bound waters by a learned potential (OrbMol-v2, with a cheap continuum), with single points by B3LYP-D4 in C-PCM water in PySCF, 2 runs (16 to 20 atoms): 39 to 53 s each on 8 vCPUs (AMD EPYC, Intel Xeon).", "a search of outer waters by a learned potential (OrbMol-v2, with a cheap continuum), 8 runs (46 to 53 atoms): 706 to 1,175 s each on 32 vCPUs (AMD EPYC).", "relaxation with outer waters by B3LYP-D4 in C-PCM water, in PySCF, 13 runs (46 to 53 atoms): 357 to 1,752 s each on 16 vCPUs (AMD EPYC, Intel Xeon).", "a search of outer waters by a learned potential (OrbMol-v2, with a cheap continuum), with a closed-shell stand-in for the centre, 5 runs (46 to 53 atoms): 725 to 1,124 s each on 32 vCPUs (AMD EPYC, Intel Xeon).", "def2-TZVPD single points in PySCF, in three functionals in SMD water, 7 runs (46 to 49 atoms): 569 to 1,210 s each on 16 vCPUs (AMD EPYC, Intel Xeon).", "vibrations with outer waters by B3LYP-D4 in C-PCM water, in PySCF, 9 runs (46 to 53 atoms): 984 to 2,263 s each on 32 vCPUs (AMD EPYC).", "def2-TZVPD single points in PySCF, in three functionals in SMD water (53 atoms): 928 s on 32 vCPUs (Intel Xeon)."]}